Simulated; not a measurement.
{"formula": "Y2CuZn7", "space_group": "P-4m2", "property": "optical response and colour of a metal", "method": {"name": "r²SCAN", "program": "dft", "known_error": "In our tests on 21 metals, its reflectance near 633 nm missed the measured one by 4 percentage points in the median, but by 19 to 28 in copper, TiN and AuAl₂, and in an earlier test by 38 in VN."}, "notes": ["The spectrum is that of independent particles, without local fields or spin–orbit coupling. The free electrons' damping isn't calculated, but taken as 0.1 eV. The transitions between bands are smeared by 0.1 eV, and their lifetimes, which would smooth peaks and dips, are left out.", "A reflectance is a flat surface's at normal incidence, and the colour is that of its mirror reflection in daylight. They and ε are means over polarisations. The film is free-standing and has that mean ε, and the sunlight is AM1.5G. The sphere is far smaller than the wavelength, and a value for a range is a mean over photon energy. The dip is the lowest clear local minimum from 390 to 750 nm, and its place is only rough.", "The lowest plasmon is taken as the first energy at which ε₁ rises through zero with an ε₂ under 2, or under 5 if that zero is sharp. The strongest peak of energy loss can lie far higher. Over 8 eV ε₁ often grazes zero, so the plasmon can be many eV wide, and another zero could have counted. Its energy hasn't been tested against measurement."], "values": {"unscreened_plasma_energy_of_free_electrons_eV": 6.04, "least_unscreened_plasma_energy_over_polarisations_eV": 5.48, "polarisation_of_plasmon_and_onset": "across c", "lowest_plasmon_eV": 13.07, "interband_onset_eV": null, "reflectance_percent": {"450 nm": 38, "550 nm": 62, "633 nm": 76, "650 nm": 77}, "permittivity_at_633_nm": {"ε1": -11, "ε2": 6.9}, "dip_in_reflectance": {"wavelength_nm": 430, "reflectance_percent": 37}, "interband_ε2": {"0.5 eV": 77, "0.75 eV": 47, "1 eV": 29, "1.25 eV": 18, "1.5 eV": 11, "2 eV": 6.2, "3 eV": 8.5, "5 eV": 7.8}, "plasmonic_quality_−ε1/ε2_at_633_nm": 1.6, "colour_CIELAB": {"L*": 82, "a*": 7, "b*": 24, "C*": 25}, "sunlight_absorbed_by_an_opaque_piece_percent": 28, "daylight_through_a_10_nm_film_percent": 51, "width_of_hyperbolic_range_eV": 0.0, "absorption_of_a_small_sphere_in_water_um2_per_um3": {"400 to 700 nm": 29, "700 to 1350 nm": 2.9}, "mean_interband_ε2_from_800_to_2500_nm": 33}, "structure": {"cell": {"a": 4.109, "c": 10.328}, "sites": [["Y", "2g", 0, 0.5, 0.2461], ["Cu", "1a", 0, 0, 0], ["Zn", "1b", 0.5, 0.5, 0], ["Zn", "1c", 0.5, 0.5, 0.5], ["Zn", "1d", 0, 0, 0.5], ["Zn", "2g", 0, 0.5, 0.6369], ["Zn", "2g", 0, 0.5, 0.8704]], "relaxed_in": "r²SCAN", "starting_structure": "a calculated one from the Alexandria database"}, "ground_state": {"method": "r²SCAN", "program": "dft", "energy_above_hull_meV_per_atom": 42, "magnetic_order": "none"}, "notes_on_the_results": {"notes": ["The free electrons' plasma energy is 6.04 eV (6.3 across c and 5.5 along c). The plasmon is given for light polarised across c, where the crystal conducts best. That polarisation's ε₁ first rises through zero at 2.81 eV, but with an ε₂ of 7.4 that is too damped to count as a plasmon. The lowest zero that is sharp, or has little loss, is the plasmon at 13.07 eV.", "Up to 8 eV, the mean ε₂ of the transitions between bands has a local peak of 12 at 3.8 eV. For light polarised across c, the ε₂ of the transitions between bands is already over 1 at 0.3 eV, the lowest energy that is looked at, so no onset is given. A clear window, in which it stays under 1 just above the plasmon, is looked for only where the plasmon lies under 5 eV.", "Between 0.5 and 5 eV, a small sphere of it in water absorbs with its most prominent peak at 2.35 eV, where its cross-section for each volume is 47 μm² per μm³ and ε is −2.8 + 4.3i for the polarisation that absorbs most. By 5 eV that cross-section has risen further, to 67. The sphere's plasmon needs ε₁ near −3.5 and a small ε₂.", "From 2.51 eV to 2.81 eV, ε₁ is negative for one polarisation and positive for another, and that is the widest of several such stretches. But to count as hyperbolic it has to be larger in size than ε₂ in both, and no such range is 0.05 eV wide. Within that stretch it comes nearest at 2.62 eV, where ε is −1.2 + 6.7i across c and 1.2 + 7.2i along c."]}, "run_times": {"this_property": ["r²SCAN single point with independent-particle optics (10 atoms, 384 k-points, 192-point k-mesh for the optics, 128 bands, k·p interpolation between the k-points): 1.8 min on 4 vCPUs (AMD EPYC)."]}}